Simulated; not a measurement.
{"material": "amorphous SiO₂/largely crystalline HfO₂ with an oxide layer of Al, at 3.6×10¹⁴ cations/cm²", "family": "thinner and thicker dipole layers between amorphous silica and largely crystalline hafnia", "design": {"dopant": "Al", "codopant": null, "share": 50, "cations": 4}, "added_cations_1e14_per_cm2": {"Al": 3.63}, "method": "Learned potentials made this structure. NEP89 quenched the two films, and PET-MAD relaxed them, and then, with every mass set to 25 u, melted the middle of the stack at 5000 K, held it at 3200 K for 4.5 ps, cooled it to 1400 K in 9 ps and then to 100 K, and relaxed it. r²SCAN at 500 eV (PAW, Γ point, dipole correction) then relaxed it for up to 12 steps, towards 0.12 eV/Å. Atoms tagged 0 stayed where the potentials put them, and those tagged 2 moved as one body. The undoped stacks' and crystalline oxides' values were calculated beforehand in the DFT code, with the same PAW files. A threshold shift is the vacuum step of a blank, which is the same stack with a layer of HfO₂, less this stack's. The blank's layer has as many cations as this one. What HSE06 adds to the blank is taken from a blank with eight. No cell was tested for whether bonds still join the silica to the hafnia.", "check_against_measurements": "At this dose the method failed its check. With La, Al and Y, mean shifts from the blank were 0.165 V off, where predicting no shift gives 0.166, though the three came out in the measured order. From the stack with no layer, which wasn't the check's zero, they were 0.05 V off. The measured values were interpolated or scaled from other doses, and the other elements and quantities are unchecked at this one. Measured with Al alone, in other stacks: +40 mV for each 10¹⁴/cm² (Suarez-Segovia et al., IEEE Electron Device Letters), and +0.12 V for 0.56 nm of its oxide (Zheng et al., IEEE Transactions on Electron Devices, 2022).", "limits": "There is no silicon channel, gate metal or fixed charge, and the layer was put at the interface by hand. The potentials have no explicit long-range electrostatics. PET-MAD's energies favour large dipoles more than r²SCAN's do, so it probably exaggerates differences between layers. The slab's free faces can set its gap. The melt's height is fixed by an assumed volume for each oxide, which the added thickness mostly repeats.", "note": "This is one small glass. Its step scatters from glass to glass by 0.6 to 1.2 V, depending on the layer, so only the mean of many is a prediction. A state's shares are as the DFT code divides it among the atoms, and another division would give other shares.", "zero_of_the_shifts": "The blank only adds HfO₂ to HfO₂, which should shift nothing, yet its vacuum step lies 0.21 ± 0.05 V from that of the stack with no layer, for an unknown cause. So the zero of these shifts is unsure by about that much, and those from the blank were mostly more negative than the measured ones.", "threshold_shift_of_all_cells_V": {"mean": 0.254, "standard_error": 0.081, "cells": 128, "mean_from_the_stack_with_no_layer": 0.468}, "r2SCAN": {"vacuum_step_hafnia_less_silica_eV": -1.673, "slab_gap_eV": 3.476, "highest_filled_state_shares": {"Si": 0.0, "O": 0.94, "Hf": 0.05, "Al": 0.0}, "lowest_empty_state_shares": {"Si": 0.0, "O": 0.44, "Hf": 0.56, "Al": 0.0}, "threshold_shift_V": -0.496, "largest_force_left_eV_per_angstrom": 0.068, "dopants": {"Al": {"effective_coordination_number": 4.15, "oxygen_bond_angstrom": 1.791, "share_of_its_oxygens_on_Si": 0.24, "share_of_its_oxygens_on_Hf": 0.88}}, "Si_O_Si_bridges": 40, "oxygens_on_one_Si": 16, "O_O_bonds": 0}, "structure_from_the_learned_potentials": {"cell_angstrom": [10.5, 10.5, 28.0], "elements": "Si Si O O Si O Si O Si Si O O O O O O Si O O Si O O Si O O O O O Si O O O O Si O O Si Si O O Si O Si Si O O Si Si O O O O O O Si O O O O O O O Si O O Si O Si Si O O Si O O O O O O Hf O Hf O O O Hf O O O O O O O Hf O O Hf O O O Hf O Hf Hf Hf Hf O Hf O Hf Hf O Hf O O O O O Hf O O Hf Hf O O Hf Hf O O O O O O O O O Hf Hf O O O Hf O Hf Hf Al Al O O O Al O O O Al", "tags": "0101000011100001110111100100111111100110000111000101011000111001111011102221111221112111112212221111212212212112212121122121211112111222112111121111111111", "positions_angstrom": [[4.026, 0.804, 6.352], [7.666, 4.284, 11.585], [7.85, 9.579, 5.506], [6.541, 4.622, 12.692], [6.425, 9.243, 6.264], [7.815, 1.216, 8.72], [9.622, 6.257, 6.181], [5.628, 2.714, 8.999], [4.854, 7.77, 10.941], [2.81, 0.575, 13.327], [1.132, 2.874, 11.999], [0.784, 2.546, 5.661], [5.471, 4.987, 5.712], [0.204, 5.222, 5.481], [9.85, 6.064, 7.8], [6.261, 7.456, 10.17], [6.774, 1.903, 9.784], [1.935, 9.531, 9.317], [6.724, 6.075, 7.773], [6.558, 6.017, 9.426], [0.536, 4.319, 10.005], [5.275, 5.168, 9.939], [1.66, 3.171, 10.529], [9.876, 7.841, 5.834], [8.093, 5.905, 5.672], [4.802, 9.28, 11.678], [2.8, 4.302, 5.6], [1.184, 4.244, 7.674], [7.677, 2.76, 15.523], [5.897, 0.684, 10.388], [1.422, 6.662, 8.967], [1.804, 1.751, 9.7], [8.208, 7.145, 14.355], [4.506, 3.913, 9.313], [7.499, 2.779, 10.928], [3.598, 0.368, 7.885], [8.024, 10.09, 8.629], [2.132, 7.938, 9.709], [4.522, 7.001, 12.321], [4.524, 2.376, 6.196], [1.084, 0.961, 5.964], [5.212, 10.276, 5.88], [9.383, 9.387, 6.076], [8.948, 8.816, 11.413], [2.284, 9.492, 13.012], [3.648, 1.068, 12.001], [1.238, 4.073, 6.062], [2.177, 0.593, 8.674], [4.113, 4.438, 7.853], [7.833, 9.827, 15.158], [6.049, 7.687, 5.865], [3.74, 7.697, 9.767], [2.629, 0.649, 5.484], [8.348, 9.421, 10.059], [7.509, 8.639, 14.062], [6.734, 9.429, 7.866], [9.28, 9.691, 7.681], [1.032, 0.646, 7.552], [7.754, 5.257, 10.23], [8.858, 2.543, 14.471], [1.631, 7.751, 11.246], [10.432, 10.447, 5.383], [4.257, 4.004, 6.296], [7.903, 9.132, 12.601], [1.596, 1.331, 13.98], [0.998, 8.66, 12.399], [10.339, 9.614, 11.791], [0.467, 5.274, 8.694], [5.138, 0.379, 11.755], [9.25, 7.223, 11.538], [4.996, 0.189, 16.795], [6.55, 6.152, 6.179], [5.644, 9.799, 21.805], [8.11, 8.38, 20.463], [3.095, 9.923, 21.918], [7.129, 2.795, 19.014], [2.88, 6.751, 14.382], [0.324, 1.257, 19.888], [0.277, 2.854, 13.884], [0.118, 9.951, 21.961], [9.946, 1.376, 21.608], [6.678, 7.993, 16.679], [0.326, 8.287, 19.878], [8.969, 7.963, 17.213], [9.713, 4.714, 21.476], [1.235, 8.39, 16.106], [0.573, 2.756, 16.0], [3.866, 4.117, 13.94], [7.276, 1.446, 16.438], [0.363, 4.876, 19.79], [3.206, 6.58, 21.846], [8.134, 4.528, 20.292], [5.831, 1.69, 17.973], [0.71, 3.039, 21.755], [8.579, 6.406, 21.936], [6.866, 9.984, 20.235], [7.776, 3.988, 16.577], [9.089, 4.455, 12.382], [5.492, 5.162, 19.779], [2.614, 7.039, 16.42], [5.674, 1.324, 20.0], [5.15, 8.722, 17.521], [4.349, 8.262, 21.357], [2.039, 3.035, 20.229], [7.974, 6.309, 16.335], [2.862, 8.29, 19.942], [1.751, 9.986, 20.312], [9.617, 10.42, 17.33], [4.401, 1.076, 21.609], [5.92, 0.521, 14.882], [1.361, 6.627, 18.111], [9.771, 8.055, 21.513], [0.519, 6.466, 21.817], [5.515, 8.365, 19.612], [2.94, 4.828, 20.002], [2.274, 5.024, 16.177], [5.927, 1.766, 22.617], [5.337, 5.11, 17.625], [9.801, 5.548, 16.396], [8.797, 2.986, 22.317], [7.075, 6.354, 20.419], [0.721, 4.57, 17.436], [8.185, 0.896, 20.888], [1.797, 2.937, 18.25], [4.469, 4.963, 21.511], [9.74, 6.192, 13.177], [5.953, 5.451, 15.651], [3.983, 8.426, 15.897], [4.207, 6.74, 17.76], [3.625, 3.04, 21.68], [1.513, 10.226, 18.26], [7.348, 5.724, 18.242], [9.724, 3.169, 18.177], [5.698, 6.792, 21.793], [2.879, 1.172, 20.088], [1.833, 6.49, 20.248], [0.371, 1.541, 17.668], [6.948, 10.084, 18.237], [6.157, 4.319, 22.297], [5.911, 8.772, 14.182], [3.992, 8.311, 13.78], [0.796, 4.839, 13.864], [0.292, 8.65, 17.72], [6.986, 2.833, 21.378], [5.551, 4.344, 14.127], [2.514, 5.027, 14.377], [3.984, 0.075, 14.336], [6.207, 2.755, 14.755], [3.204, 3.707, 10.263], [8.201, 3.982, 18.408], [4.748, 3.26, 17.546], [0.451, 7.703, 13.55], [6.12, 0.776, 12.951], [8.097, 9.533, 16.94]]}, "structure_after_r2SCAN": {"cell_angstrom": [10.5, 10.5, 28.0], "elements": "Si Si O O Si O Si O Si Si O O O O O O Si O O Si O O Si O O O O O Si O O O O Si O O Si Si O O Si O Si Si O O Si Si O O O O O O Si O O O O O O O Si O O Si O Si Si O O Si O O O O O O Hf O Hf O O O Hf O O O O O O O Hf O O Hf O O O Hf O Hf Hf Hf Hf O Hf O Hf Hf O Hf O O O O O Hf O O Hf Hf O O Hf Hf O O O O O O O O O Hf Hf O O O Hf O Hf Hf Al Al O O O Al O O O Al", "tags": "0101000011100001110111100100111111100110000111000101011000111001111011102221111221112111112212221111212212212112212121122121211112111222112111121111111111", "positions_angstrom": [[4.026, 0.804, 6.352], [7.754, 4.284, 11.529], [7.85, 9.579, 5.506], [6.655, 4.666, 12.636], [6.425, 9.243, 6.264], [7.815, 1.216, 8.72], [9.622, 6.257, 6.181], [5.628, 2.714, 8.999], [4.924, 7.755, 10.866], [2.924, 0.548, 13.312], [1.19, 2.828, 11.954], [0.784, 2.546, 5.661], [5.471, 4.987, 5.712], [0.204, 5.222, 5.481], [9.85, 6.064, 7.8], [6.342, 7.454, 10.125], [6.786, 1.91, 9.766], [1.96, 9.526, 9.323], [6.724, 6.075, 7.773], [6.612, 6.004, 9.408], [0.557, 4.328, 10.011], [5.328, 5.163, 9.938], [1.695, 3.183, 10.493], [9.876, 7.841, 5.834], [8.093, 5.905, 5.672], [4.859, 9.254, 11.633], [2.8, 4.302, 5.6], [1.184, 4.244, 7.674], [7.812, 2.732, 15.417], [5.927, 0.665, 10.336], [1.438, 6.66, 8.964], [1.832, 1.771, 9.672], [8.346, 7.085, 14.256], [4.533, 3.926, 9.308], [7.529, 2.779, 10.902], [3.598, 0.368, 7.885], [8.024, 10.09, 8.629], [2.19, 7.927, 9.683], [4.642, 6.969, 12.245], [4.524, 2.376, 6.196], [1.084, 0.961, 5.964], [5.212, 10.276, 5.88], [9.383, 9.387, 6.076], [9.086, 8.807, 11.343], [2.403, 9.474, 12.988], [3.733, 1.053, 11.978], [1.238, 4.073, 6.062], [2.177, 0.593, 8.674], [4.113, 4.438, 7.853], [8.02, 9.771, 15.083], [6.049, 7.687, 5.865], [3.805, 7.695, 9.695], [2.629, 0.649, 5.484], [8.397, 9.428, 10.045], [7.668, 8.587, 13.994], [6.734, 9.429, 7.866], [9.28, 9.691, 7.681], [1.032, 0.646, 7.552], [7.832, 5.242, 10.169], [8.995, 2.501, 14.374], [1.774, 7.718, 11.248], [10.432, 10.447, 5.383], [4.257, 4.004, 6.296], [8.066, 9.102, 12.55], [1.706, 1.297, 13.958], [1.116, 8.655, 12.366], [10.481, 9.605, 11.705], [0.467, 5.274, 8.694], [5.203, 0.352, 11.71], [9.402, 7.21, 11.432], [5.186, 0.1, 16.728], [6.55, 6.152, 6.179], [5.884, 9.73, 21.694], [8.35, 8.311, 20.351], [3.334, 9.854, 21.807], [7.285, 2.786, 18.883], [3.019, 6.722, 14.274], [0.556, 1.202, 19.777], [0.402, 2.833, 13.824], [0.357, 9.882, 21.85], [10.186, 1.307, 21.497], [6.902, 7.945, 16.57], [0.564, 8.211, 19.771], [9.199, 7.894, 17.108], [9.953, 4.645, 21.364], [1.484, 8.339, 16.017], [0.74, 2.752, 15.921], [4.01, 4.082, 13.814], [7.425, 1.416, 16.326], [0.602, 4.811, 19.684], [3.445, 6.511, 21.735], [8.374, 4.459, 20.18], [6.009, 1.622, 17.874], [0.949, 2.97, 21.644], [8.818, 6.337, 21.825], [7.105, 9.915, 20.124], [7.949, 3.954, 16.478], [9.184, 4.446, 12.313], [5.73, 5.083, 19.678], [2.835, 6.958, 16.322], [5.913, 1.255, 19.888], [5.367, 8.633, 17.42], [4.589, 8.193, 21.245], [2.279, 2.966, 20.118], [8.176, 6.255, 16.232], [3.102, 8.22, 19.831], [1.99, 9.917, 20.201], [9.841, 10.354, 17.216], [4.641, 1.007, 21.498], [6.078, 0.464, 14.797], [1.583, 6.565, 18.002], [10.011, 7.986, 21.402], [0.758, 6.397, 21.706], [5.755, 8.293, 19.506], [3.179, 4.758, 19.89], [2.456, 4.959, 16.04], [6.166, 1.697, 22.506], [5.558, 5.014, 17.544], [10.001, 5.488, 16.26], [9.036, 2.917, 22.206], [7.315, 6.285, 20.307], [0.914, 4.495, 17.302], [8.424, 0.827, 20.776], [2.007, 2.873, 18.141], [4.708, 4.894, 21.399], [9.9, 6.17, 13.063], [6.113, 5.402, 15.566], [4.203, 8.34, 15.802], [4.436, 6.65, 17.665], [3.865, 2.971, 21.568], [1.732, 10.162, 18.163], [7.582, 5.688, 18.151], [9.92, 3.104, 18.079], [5.937, 6.723, 21.682], [3.119, 1.102, 19.976], [2.072, 6.421, 20.137], [0.588, 1.475, 17.566], [7.189, 10.034, 18.13], [6.397, 4.25, 22.186], [6.07, 8.757, 14.099], [4.141, 8.285, 13.689], [0.951, 4.819, 13.744], [0.519, 8.577, 17.612], [7.226, 2.764, 21.266], [5.685, 4.328, 14.051], [2.666, 5.002, 14.237], [4.118, 0.055, 14.301], [6.353, 2.735, 14.648], [3.23, 3.732, 10.256], [8.407, 3.93, 18.3], [4.929, 3.184, 17.422], [0.524, 7.729, 13.518], [6.228, 0.732, 12.878], [8.32, 9.457, 16.845]]}, "run_times": ["melt and quench of 2 cells with the learned potential PET-MAD, 64 runs (154 atoms): 1,910 to 7,190 s each on 4 vCPUs (AMD EPYC, Intel Xeon).", "r²SCAN relaxation, 128 runs (154 atoms): 103 to 840 s each on 16 vCPUs (AMD EPYC, Intel Xeon).", "HSE06 single point, 4 runs (154 atoms): 361 to 595 s each on 16 vCPUs (AMD EPYC)."]}